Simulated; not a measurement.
{"formula": "ZnFeAlO4", "space_group": "Imma", "property": "dielectric response", "method": {"name": "r²SCAN+U (U = 2.5 eV on Fe) finite displacements for the vibrations and the Born charges, by forces and Berry phases, and HSE06 perturbation theory for the electronic permittivity, at 0 K, in its magnetic order", "program": "dft", "known_error": "In our tests of this method on magnetic insulators in which HSE06 gave a value, most of them with a U, the electronic permittivity was typically 5% from the measured one (12 crystals, whose mean errors reached 10%), and the static one typically 7% (15, many measured at room temperature, whose mean errors reached 21%)."}, "notes": ["Perturbation theory here doesn't take r²SCAN with spin, so the electronic permittivity is HSE06's, on the same structure.", "The indices and the reflectance, at normal incidence, hold well below the gap and above the vibrations, and the polarisability is by Clausius and Mossotti's relation. A single permittivity is a mean over directions, and the single index and the reflectance follow from the mean electronic permittivity. The principal indices are listed lowest first, and the birefringence is their spread.", "Tensors have x along a and y in the plane of a and b, and a Born tensor is that of the atom at its site's listed position, with a row for each direction of the field. An element's sites are numbered in the structure's order.", "The listed frequencies are harmonic, at Γ and transverse, with each degenerate set given once. Stability away from Γ wasn't calculated.", "The remaining notes are on the crystal's structure and ground state.", "In our tests on oxides, the gap in r²SCAN with a U missed measured ones by 0.5 eV on average, and was about as often too wide as too narrow.", "r²SCAN+U can choose the wrong magnetic order, or give one to a crystal that really has none."], "values": {"static_permittivity": 11.5, "electronic_permittivity": 3.94, "ionic_permittivity": 7.55, "refractive_index": 1.99, "principal_refractive_indices": [1.938, 1.984, 2.033], "birefringence": 0.096, "reflectance_below_the_gap": 0.109, "electronic_polarisability_Å3_per_formula_unit": 8.35, "static_permittivity_tensor": [[13.2, 0, 0], [0, 10.1, 0], [0, 0, 11.2]], "electronic_permittivity_tensor": [[4.13, 0, 0], [0, 3.75, 0], [0, 0, 3.94]], "born_charges_e": [{"site": "Zn", "mean": 2.27, "tensor": [[2.15, 0, 0], [0, 2.37, 0], [0, 0, 2.29]]}, {"site": "Fe", "mean": 3.33, "tensor": [[4.09, 0, 0.5], [0, 2.64, 0], [0.33, 0, 3.24]]}, {"site": "Al", "mean": 2.95, "tensor": [[2.78, 0, 0], [0, 3.07, 0.7], [0, 0.82, 2.98]]}, {"site": "O1", "mean": -2.19, "tensor": [[-2.37, 0, 0], [0, -2.24, 0.11], [0, 0.1, -1.95]]}, {"site": "O2", "mean": -2.08, "tensor": [[-2.14, 0, 0.15], [0, -1.81, 0], [0.15, 0, -2.3]]}], "infrared_active_frequencies_cm-1": [148, 174, 194, 199, 211, 273, 350, 381, 415, 435, 441, 456, 464, 469, 553, 571, 578, 589, 591, 695], "permittivity_that_each_adds": [0.08, 0.08, 0.16, 0.07, 0.3, 0.33, 2.17, 1.09, 0.0, 0.0, 1.22, 0.43, 0.4, 0.57, 0.01, 0.16, 0.28, 0.12, 0.09, 0.0], "other_optical_frequencies_cm-1": [159, 176, 185, 185, 327, 343, 351, 357, 390, 394, 418, 453, 478, 489, 544, 612, 616, 617, 714], "highest_polar_longitudinal_frequency_cm-1": 738}, "structure": {"cell": {"a": 5.88, "b": 5.791, "c": 8.305}, "sites": [["Zn", "4e", 0, 0.25, 0.6242], ["Fe", "4c", 0.25, 0.25, 0.25], ["Al", "4a", 0, 0, 0], ["O", "8h", 0, 0.0149, 0.2297], ["O", "8i", 0.2182, 0.25, 0.0064]], "relaxed_in": "r²SCAN+U (U = 2.5 eV on Fe)", "starting_structure": "a guess, made by putting other elements into another crystal's structure, and relaxing or resizing it with learned potentials"}, "ground_state": {"method": "r²SCAN+U", "program": "dft", "energy_above_hull_meV_per_atom": 13, "magnetic_order": "antiferromagnetic"}, "notes_on_the_results": {"notes": ["Of the 7.55 that the ions add to the mean permittivity, 2.17 comes from the vibration at 350 cm⁻¹ (kinetic energy 46% O and 43% Fe), 1.22 from that at 441 cm⁻¹ (54% O and 44% Al) and 1.09 from that at 381 cm⁻¹ (50% Fe, 29% O and 11% Al). The lowest vibration that adds 0.1 or more is at 194 cm⁻¹ (56% Zn, 22% Fe and 14% O), and adds 0.16. The polar vibrations' mean frequency, weighted by what each adds and taken over inverse squares, is 354 cm⁻¹. That leaves out those under 174 cm⁻¹, which together add only 0.08.", "The lowest optical vibration's kinetic energy is 78% Fe and 13% Al, and the highest one's 100% O.", "The structure's symmetry forbids piezoelectricity.", "For comparison, the crystal was relaxed again and calculated wholly in PBEsol, with a U of 3.5 eV on Fe. Its volume there is the same. Its gap on the k-mesh is then 1.31 eV. That gives a mean electronic permittivity of 4.82 and a static one of 13.0, with the lowest vibration at 136 cm⁻¹. That relaxation, and any run in PBEsol with phonons or Berry phases, count in this record's times, but not in its values."]}, "run_times": {"this_property": ["r²SCAN+U finite-difference Γ-point phonons with their ground state (28 atoms, 72 k-points, spin-polarised): 3.8 min on 16 vCPUs (AMD EPYC).", "r²SCAN+U single point with Berry-phase polarisation, 16 runs (28 atoms, 100 k-points, spin-polarised): 11 to 39 s each on 16 vCPUs (AMD EPYC), summing to 7.0 min.", "HSE06 single point (28 atoms, 3×3×3 k-mesh, spin-polarised): 35 s on 16 vCPUs (AMD EPYC).", "HSE06 DFPT permittivity and Born charges with their ground state (28 atoms, 3×3×3 k-mesh, further k-points of its own for the field's response, spin-polarised): 4.4 min on 32 vCPUs (AMD EPYC).", "PBEsol+U single point (28 atoms, 36 k-points, spin-polarised): 12 s on 4 vCPUs (AMD EPYC).", "PBEsol+U single point (28 atoms, 150 k-points, spin-polarised): 13 s on 16 vCPUs (AMD EPYC).", "PBEsol+U relaxation (28 atoms, 36 k-points, spin-polarised, 5 steps): 11 s on 16 vCPUs (AMD EPYC).", "PBEsol+U single point with band energies, 2 runs (28 atoms, 150 k-points, spin-polarised): 18 s (bands at 19 k-points) and 25 s (bands at 73 k-points) on 16 vCPUs (AMD EPYC).", "PBEsol+U DFPT Γ-point phonons, permittivity and Born charges with their ground state (28 atoms, 90 k-points, further k-points of its own for the field's response, spin-polarised): 3.7 min on 16 vCPUs (AMD EPYC).", "Together these used 6.7 vCPU-hours."]}}